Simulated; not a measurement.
{"formula": "LaNiB3O7", "space_group": "Cmme", "property": "surface energy and band edges", "of": {"face": "(1 1 0)", "termination": "half a plane of BO, with O at 0.18 Å beneath it as cut"}, "method": {"name": "r²SCAN+U (U = 2.4 eV on Ni) on a slab, with HSE06 for the band edges that are marked so", "program": "dft", "known_error": "Magnets with a gap are untested, and on ten faces of other crystals ionisation energies were on average 0.8 eV too low in r²SCAN and 0.4 eV off in HSE06, and up to 1.7 and 1.1 too low. No slab in those tests had a U."}, "notes": ["The slab was started in the crystal's magnetic order, and no other was tried at the face.", "The band edges are the crystal's own, and leave out the face's states in the gap.", "The moments are sizes, for each element's outermost atoms, however deep those lie. Each is within a sphere whose radius is about 0.4 of its atom's shortest bond, so a change in that bond at the face changes the value by that alone.", "The cut leaves half of one plane on each side, and a face that ends in a whole plane can have very different values.", "The cut breaks 15.2 La–O (2.51 to 2.66 Å) and 9.1 B–O (1.48 to 1.49 Å) bonds per nm², for the two new faces together.", "With a U, the d or f electrons at a face may have several states, and no other was sought.", "The slab is bare and stoichiometric. A learned potential (PET-OMat) chose its cut and starting positions, from which r²SCAN+U relaxed it, with its middle held. A reconstruction may have been missed.", "The remaining notes are on the crystal's structure and ground state.", "In our tests on oxides of divalent Mn or Ni, the gap in r²SCAN with a U was mostly too narrow, by up to 1.8 eV.", "r²SCAN+U can choose the wrong magnetic order, or give one to a crystal that really has none."], "caution": "Some of these results are doubtful; see the notes after them.", "values": {"surface_energy_J_per_m2": 1.5, "ionisation_energy_eV": 7.4, "electron_affinity_eV": 3.47, "ionisation_energy_hse06_eV": 8.17, "electron_affinity_hse06_eV": 3.05, "gap_at_face_eV": 3.33, "filled_surface_states_above_valence_top_eV": 0.6, "tensile_surface_stress_averaged_over_directions_N_per_m": 0.5, "outer_atoms_move_out_from_slab_middle_A": {"O": -0.93, "B": -0.12}, "moment_within_spheres_of_topmost_atoms_μB": {"Ni": 1.69}, "their_moment_within_spheres_in_the_crystal_μB": {"Ni": 1.68}}, "structure": {"cell": {"a": 8.032, "b": 11.842, "c": 4.605}, "sites": [["La", "4e", 0.25, 0.25, 0], ["Ni", "4c", 0, 0, 0], ["B", "4b", 0.25, 0, 0.5], ["B", "8m", 0, 0.135, 0.4598], ["O", "4g", 0, 0.25, 0.3258], ["O", "8m", 0, 0.1398, 0.7636], ["O", "16o", 0.1475, 0.0758, 0.3177]], "relaxed_in": "r²SCAN+U (U = 2.4 eV on Ni)", "starting_structure": "a calculated one from the Open Quantum Materials Database", "slab": {"atoms": 144, "thickness_A": 19.9, "surface_cell": {"a": 7.15, "b": 9.21, "gamma": 90.0}}}, "ground_state": {"method": "r²SCAN+U", "program": "dft", "energy_above_hull_meV_per_atom": 0, "magnetic_order": "antiferromagnetic"}, "notes_on_the_results": {"notes": ["Relaxing moves O atoms by up to 1.4 Å, so the values are of a face that has rearranged, and may no longer end as it was cut.", "Another cut of this face, which the learned potential puts about as low or lower, wasn't calculated to the end or failed a check."]}, "run_times": {"this_property": ["The learned potential PET-OMat, first guess at the structure, which DFT may not use (24 atoms): 12 s on 4 vCPUs (AMD EPYC).", "The learned potential PET-OMat, screening and relaxations of candidate slabs, 4 runs: from 3.2 min (at most 96 atoms, 1 face) to 7.8 min (at most 96 atoms, 11 faces) on 16 vCPUs (AMD EPYC), summing to 20 min.", "r²SCAN+U relaxation in a fixed cell, 6 runs (spin-polarised, cell with vacuum): from 96 s (96 atoms, 6 k-points, 6 steps) to 4.0 min (144 atoms, 6 k-points, 6 steps) on 16 vCPUs (AMD EPYC), summing to 15 min.", "r²SCAN+U single point, 16 runs (spin-polarised): from 10 s (24 atoms, 60 k-points) to 8.4 min (72 atoms, 96 k-points, cell with vacuum) on 16 vCPUs (AMD EPYC), summing to 25 min.", "r²SCAN+U single point with band energies, 3 runs (spin-polarised, cell with vacuum): from 2.3 min (120 atoms, 9 k-points, bands at 20 k-points) to 6.5 min (144 atoms, 9 k-points, bands at 17 k-points) on 16 vCPUs (AMD EPYC), summing to 13 min.", "r²SCAN+U single point with band energies, 2 runs (24 atoms, bands at 1 k-point, spin-polarised): 22 s (36 k-points) and 23 s (45 k-points) on 4 vCPUs (AMD EPYC).", "HSE06 single point with band energies (24 atoms, 36 k-points, bands at 4 k-points, spin-polarised): 42 s on 16 vCPUs (AMD EPYC).", "HSE06 single point, 3 runs (4 k-points, spin-polarised, cell with vacuum): from 2.9 min (72 atoms) to 6.4 min (96 atoms) on 16 vCPUs (AMD EPYC), summing to 13 min.", "Together these used 23 vCPU-hours.", "These runs were for 4 cuts of its faces together."]}}